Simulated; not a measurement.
{"formula": "ZnGa2O4", "space_group": "Fd-3m", "property": "the elastic constants, and the bulk, shear and Young's moduli", "method": {"name": "small strains, starting from the crystal as relaxed in AM05", "program": "VASP 6.6.1", "run_in": "AM05", "as_run": ["VASP strained the relaxed crystal, in AM05."], "in_general": "The cell is strained slightly along each independent direction, its atoms are relaxed, and the elastic constants are read from the stresses, in the ground state's own method and magnetic order. The moduli are Hill's means for a dense polycrystal at 0 K. They say how a perfect crystal gives at first, and nothing of when it yields or breaks. Our DFT code, VASP or ABINIT gives the forces and stresses, and our own scripts fit the constants to them. Outside our DFT code they also relax the atoms, and they correct VASP's stress for its cutoff."}, "notes": ["VASP strained the relaxed crystal, in AM05."], "values": {"bulk_modulus_in_GPa": 182, "shear_modulus_in_GPa": 82, "Young's_modulus_in_GPa": 214}, "structure": {"origin_choice": 2, "cell": {"a": 8.354}, "sites": [["Zn", "8a", 0.125, 0.125, 0.125], ["Ga", "16d", 0.5, 0.5, 0.5], ["O", "32e", 0.2614, 0.2614, 0.2614]], "relaxed_in": "AM05", "starting_structure": "a calculated one from the Materials Project"}, "notes_on_the_results": {"notes": ["Elastic constants in GPa (atoms relaxed under strains of about 1%): C₁₁ = 252, C₁₂ = 147, C₄₄ = 111.", "A polycrystal, by Hill's mean: bulk modulus 182 GPa, shear modulus 82.2 GPa, Young's modulus 214 GPa, Poisson's ratio 0.30."]}, "run_times": {"this_calculation": ["The learned potential PET-OMat, finite-difference Hessian to precondition DFT's relaxation, 2 runs (14 atoms): 9 s each on 4 vCPUs (AMD EPYC).", "VASP, AM05 relaxation in a fixed cell for the elastic constants, 2 runs (14 atoms, 5×5×5 k-mesh, 3 steps): 98 s to 2.2 min each on 16 vCPUs (AMD EPYC).", "Together these used 63 vCPU-minutes."]}}